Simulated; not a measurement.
{"formula": "Li2PbTiCl8", "space_group": "P-1", "property": "effective masses", "method": {"name": "r²SCAN+rVV10 without spin–orbit coupling or phonons, as the bare bands' conductivity masses, averaged over each edge's carriers at 300 K", "program": "The DFT code and BoltzTraP2 26.3.1", "known_error": "In our tests against HSE06 with spin–orbit coupling, r²SCAN's mean masses were 8% off for the electrons of 12 semiconductors and 13% off for the holes of nine, which were mostly too light."}, "notes": ["A carrier's mass is the harmonic mean over directions.", "The distance to the next band is the least at one k-point, among the states within 0.1 eV of the edge.", "Spin–orbit coupling on its heavy atoms can change the masses markedly.", "Values are capped at 50 mₑ. A heavier mass is only rough, and the interpolation's noise can make it far too light.", "Coordinates of k are in the reciprocal axes of the conventional cell."], "caution": "The crystal's structure or ground state is in some doubt; see the notes after the results.", "structure": {"cell": {"a": 6.181, "b": 6.345, "c": 8.06, "alpha": 69.11, "beta": 89.71, "gamma": 79.61}, "sites": [["Li", "2i", 0.4641, 0.33, 0.1893], ["Pb", "1a", 0, 0, 0], ["Ti", "1b", 0, 0, 0.5], ["Cl", "2i", 0.0834, 0.2666, 0.2186], ["Cl", "2i", 0.1343, 0.2136, 0.6456], ["Cl", "2i", 0.3457, 0.7746, 0.5274], ["Cl", "2i", 0.4286, 0.7286, 0.0715]], "relaxed_in": "r²SCAN+rVV10", "starting_structure": "a calculated one from the Alexandria database"}, "values": {"electron_mass_mₑ": 2.2, "electron_masses_by_direction_mₑ": {"along c": 0.75, "at 18° from the normal to the ac plane": "over 50", "at 7° from the normal to the bc plane": "over 50"}, "electron_density_of_states_mass_mₑ": 9.0, "effective_density_of_conduction_states_at_300_K_per_cm3": 6.8e+20, "conduction_bottom_at": "zone-boundary point k = (0, 0.5, 0.5)", "distance_to_the_next_conduction_band_eV": 0.08, "hole_mass_mₑ": 1.2, "hole_masses_by_direction_mₑ": {"along c": 0.48, "at 2° from a": 3.4, "at 2° from the normal to the ac plane": 10}, "hole_density_of_states_mass_mₑ": 3.3, "effective_density_of_valence_states_at_300_K_per_cm3": 1.5e+20, "valence_top_at": "near k = (−0.04, 0.21, 0.48)", "distance_to_the_next_valence_band_eV": 0.42}, "ground_state": {"method": "r²SCAN+rVV10", "program": "dft", "energy_above_hull_meV_per_atom": 56, "magnetic_order": "none"}, "notes_on_the_results": {"notes": ["Electrons, whose edge lies at the zone-boundary point k = (0, 0.5, 0.5): 0.75 mₑ along c, 120 at 18° from the normal to the ac plane and 410 at 7° from the normal to the bc plane, with a harmonic mean of 2.24. Their density-of-states mass, with all bands and valleys, is 8.99 mₑ. At the edge's own wavevector, the next band lies 0.23 eV higher. Among the states within 0.1 eV of the edge, that vertical distance falls to about 0.08 eV.", "The remaining notes are on the crystal's structure and ground state.", "Spin–orbit coupling narrows the gap in r²SCAN+rVV10 little, if at all. In our tests on such compounds of Pb, Bi or Po, that gap was typically 20 to 30% narrower than HSE06's, which may itself be too wide."]}, "run_times": {"this_property": ["r²SCAN+rVV10 single point with band energies, 5 runs (12 atoms, 45 k-points): from 8 s (bands at 320 k-points) to 18 s (bands at 284 k-points) on 16 vCPUs, summing to 65 s.", "r²SCAN+rVV10 single point with band energies (12 atoms, 45 k-points, bands at 1 k-point): 13 s on 4 vCPUs (Intel Xeon).", "BoltzTraP2, band interpolation and Boltzmann transport (12 atoms, 5 bands, 605 irreducible k-points): 11 s on 4 vCPUs (AMD EPYC).", "Together these used 19 vCPU-minutes."]}}